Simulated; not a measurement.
{"film": "amorphous InGaZnO₄ of low density (4.75 g/cm³)", "defect": "an oxygen vacancy", "method": "Plane-wave PAW DFT in VASP 6.6.1, with the potentials In_d, Ga_d_GW, Zn, O and H, at 450 eV, in a periodic amorphous cell of about 72 metal atoms, made self-consistent at the one k-point (¼, ¼, ¼). Each run begins with a rough one in PBEsol, which in a charged cell gives a BRMIX warning, as it starts from neutral atoms. Every run is a single point at a structure that r²SCAN relaxed in our DFT code, in a cell that a learned potential had quenched. A defect's structure is a minimum from a search about one site. It needn't be the lowest there, nor its charge the stable one. The cell has one defect for about 100 O, and a uniform background cancels any charge. Its O are matched to the perfect film's by the least movement, which also names any vacant site, and a distance from the defect is from the nearest of that site and its H. The O K edge is the absorption of X-rays by one O's 1s electron, in the dipole approximation, as the mean of three polarisations. The cell is made self-consistent, without spin, with a whole 1s electron or half of one taken from that O and from the cell, in the meta-GGA r²SCAN or LAK. With that density held, the empty levels are found at four special k-points. A line's energy is its level, plus the cost in total energy of the whole hole in the same functional, plus one constant for each method, which puts crystalline ZnO's highest peak at 537.6 eV, the median of seven published spectra, which span 1.1 eV. Lines are Gaussians, 1 eV wide at half height, and there are no vibrations or excitations of a second electron. Everything is for 528 to 548 eV. The edge is where the cross-section first reaches 0.25 Mb, the mean energy is weighted by it, and a peak is a maximum that stands out by 3% of the highest. An initial-state shift is the depth of r²SCAN's 1s level with no hole, less the mean in the perfect cell. For that, the levels of the half of the atoms that lie furthest from the defect are aligned with the perfect cell's. The O is the hydroxyl's, or at a vacancy the one within 4 Å whose level the vacancy changes most, up or down. It's compared with the O at the same site of the perfect film. A film's spectrum would be the mean over all its O. In, Ga and Zn count as bonded to O within 2.65, 2.35 and 2.5 Å, and to H within 2.45, 2.2 and 2.25, and H to O within 1.3.", "film's_making": "The film is modelled by 8 cubic, periodic and stoichiometric cells of 168 atoms, with no surface and no hydrogen of their own. A learned potential cooled each from a melt, at 10 K/ps from 1,900 to 700 K, in a swollen box that it then released, which left it less dense, with wider voids. r²SCAN relaxed the cells to zero pressure, though a cube keeps a shear stress of about 1 GPa, and aged them: it put a vacancy (neutral, and +2) or a proton at each O, or a hydride beside each metal atom, relaxed, undid that and relaxed again, and kept any form that was over 0.04 eV lower with no O–O or metal–metal bond. A wider search can still find lower ones. A sputtered or ALD film isn't made so, and its structure may differ.", "known_errors": "At three sites in r²SCAN with a whole hole, a 3×3×3 mesh in place of the four k-points changed the cross-section by 1% on average, and moved the edge and peaks by at most 0.1 eV, though a faint peak can come or go. No larger cell was tried, and no second code has repeated a spectrum.", "lab_check": "Six measured peaks of crystalline β-Ga₂O₃, In₂O₃ and Mg(OH)₂ were compared with our nearest ones. On the scale that we had fixed beforehand, from the highest peaks of ZnO and MgO, r²SCAN's with a whole hole were 1.0 eV off on average, or 30% of the peaks' spacing, which misses our bar of 15%. That matched different peaks of MgO, so after seeing the spectra we set the scale here on ZnO alone. On it the miss is 0.5 eV (15%) with a whole hole in either functional, which is no fresh test. Half a hole does as well on the oxides, but gives no separate first peak in the hydroxide. The heights weren't checked, and we found no measured spectrum of a film like these or of a defect.", "series": "O K edges: oxygen vacancies in amorphous InGaZnO₄ of low density (4.75 g/cm³)", "cell": {"name": "cell 7, site 149", "atoms_with_no_defect": "In24 Ga24 Zn24 O96", "side_Å": 13.74, "film's_density_g/cm³": 4.75}, "charge": "0", "metals_about_the_vacant_site_in_the_perfect_film": "InGaZn", "atoms_within_4_Å_of_the_defect_or_described_below,_by_their_numbers_in_this_cell,_xyz_in_Å": "the vacant site: 0.00 0.00 0.00; In 15: -0.35 -1.13 -1.12; Ga 28: 0.08 1.67 -0.36; Zn 57: -0.47 -0.67 1.64; O 88: 1.74 1.86 0.23; O 121: 0.09 0.94 2.47; O 155: 0.24 -0.58 -3.05; O 98: 0.09 2.34 -2.07; O 142: -1.09 2.93 0.26; O 128: 0.03 -3.22 -0.63; O 117: -2.37 -1.15 2.01; O 160: 0.22 -2.31 2.55; O 104: -1.89 -1.85 -2.43; In 19: 1.87 2.15 2.29; Zn 69: 0.57 -3.76 1.18", "O": "atom 142", "is": "the most changed O within 4 Å", "neighbours_(and_how_many_O_each_metal_has)": "Ga at 1.83 Å (3 O), In at 2.03 Å (5 O), Zn at 2.10 Å (4 O)", "from_the_defect_Å": 3.14, "in_the_perfect_film": "Ga at 1.85 Å (4 O), In at 2.02 Å (5 O), Zn at 2.07 Å (4 O)", "moved_from_there_Å": 0.15, "initial-state_shift_in_r²SCAN_eV": -0.29, "of_which_the_change_from_the_perfect_film_eV": 0.24, "absorption_in_the_perfect_film": {"cross-section_in_Mb_at_every_0.5_eV_from_528_eV": {"r²SCAN, whole hole": "0.00 0.00 0.00 0.00 0.02 0.09 0.20 0.31 0.40 0.48 0.56 0.68 0.76 0.80 0.93 1.04 1.03 0.86 0.67 0.58 0.53 0.55 0.67 0.72 0.65 0.56 0.49 0.43 0.38 0.33 0.32 0.33 0.32 0.31 0.30 0.29 0.30 0.30 0.31 0.36 0.41", "r²SCAN, half a hole": "0.00 0.00 0.00 0.01 0.04 0.12 0.22 0.28 0.35 0.45 0.56 0.63 0.64 0.70 0.87 1.09 1.26 1.12 0.86 0.73 0.68 0.75 0.87 0.90 0.81 0.70 0.65 0.60 0.52 0.45 0.43 0.41 0.39 0.37 0.35 0.34 0.33 0.33 0.36 0.41 0.45", "LAK, whole hole": "0.00 0.00 0.00 0.00 0.04 0.11 0.21 0.31 0.41 0.48 0.59 0.71 0.74 0.82 0.97 1.03 0.95 0.77 0.61 0.54 0.50 0.54 0.65 0.67 0.60 0.53 0.47 0.44 0.38 0.33 0.33 0.32 0.32 0.31 0.29 0.29 0.30 0.30 0.32 0.36 0.40"}, "peaks_in_eV_(and_Mb)": {"r²SCAN, whole hole": "535.7 (1.05), 539.4 (0.72)", "r²SCAN, half a hole": "536.0 (1.26), 539.3 (0.90)", "LAK, whole hole": "535.5 (1.03), 539.3 (0.67)"}, "edge_eV": {"r²SCAN, whole hole": 531.22, "r²SCAN, half a hole": 531.23, "LAK, whole hole": 531.18}, "mean_energy_eV": {"r²SCAN, whole hole": 538.28, "r²SCAN, half a hole": 538.62, "LAK, whole hole": 538.24}}, "absorption_with_the_defect": {"cross-section_in_Mb_at_every_0.5_eV_from_528_eV": {"r²SCAN, whole hole": "0.00 0.00 0.00 0.00 0.03 0.16 0.40 0.50 0.47 0.43 0.45 0.49 0.55 0.59 0.67 0.80 0.91 1.01 1.00 0.81 0.63 0.57 0.62 0.65 0.60 0.52 0.46 0.42 0.38 0.35 0.33 0.34 0.35 0.34 0.34 0.34 0.33 0.32 0.34 0.40 0.44", "r²SCAN, half a hole": "0.00 0.00 0.00 0.01 0.07 0.26 0.46 0.50 0.42 0.43 0.50 0.57 0.56 0.55 0.64 0.78 0.92 1.09 1.15 0.98 0.80 0.77 0.85 0.85 0.76 0.67 0.62 0.56 0.51 0.46 0.44 0.42 0.40 0.40 0.40 0.39 0.36 0.36 0.40 0.44 0.48", "LAK, whole hole": "0.00 0.00 0.00 0.00 0.04 0.21 0.41 0.47 0.44 0.42 0.46 0.52 0.57 0.61 0.73 0.80 0.86 0.98 0.94 0.72 0.58 0.55 0.61 0.62 0.57 0.49 0.44 0.42 0.38 0.35 0.34 0.35 0.35 0.33 0.32 0.32 0.32 0.32 0.36 0.40 0.43"}, "peaks_in_eV_(and_Mb)": {"r²SCAN, whole hole": "531.5 (0.50), 536.7 (1.03), 539.4 (0.65)", "r²SCAN, half a hole": "531.3 (0.51), 536.8 (1.16), 539.2 (0.87)", "LAK, whole hole": "531.5 (0.47), 536.7 (0.99), 539.3 (0.62)"}, "edge_eV": {"r²SCAN, whole hole": 530.68, "r²SCAN, half a hole": 530.48, "LAK, whole hole": 530.59}, "mean_energy_eV": {"r²SCAN, whole hole": 538.42, "r²SCAN, half a hole": 538.61, "LAK, whole hole": 538.37}}, "change_from_the_perfect_film_eV": {"edge": {"r²SCAN, whole hole": -0.54, "r²SCAN, half a hole": -0.75, "LAK, whole hole": -0.58}, "mean energy": {"r²SCAN, whole hole": 0.13, "r²SCAN, half a hole": 0.0, "LAK, whole hole": 0.13}}, "run_times": ["r²SCAN ground state, with core levels and field gradients, in VASP, 2 runs (167 to 168 atoms): 829 to 931 s each on 16 vCPUs (AMD EPYC).", "r²SCAN single point with a core hole, and its absorption at that density, in VASP, 2 runs (167 to 168 atoms): 1,917 to 2,298 s each on 16 vCPUs (AMD EPYC, Intel Xeon).", "r²SCAN single point with half a core hole, and its absorption at that density, in VASP, 2 runs (167 to 168 atoms): 1,868 to 2,404 s each on 16 vCPUs (AMD EPYC).", "LAK single point with a core hole, and its absorption at that density, in VASP, 2 runs (167 to 168 atoms): 2,996 to 3,965 s each on 16 vCPUs (AMD EPYC, Intel Xeon).", "LAK ground state, with core levels and field gradients, in VASP, 2 runs (167 to 168 atoms): 954 to 1,372 s each on 16 vCPUs (AMD EPYC)."]}